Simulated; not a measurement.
{"formula": "Nb9WO25", "space_group": "P4/n", "property": "relaxed structure and formation energy", "method": {"name": "r²SCAN+U (U = 3 eV on W)", "program": "dft", "known_error": "On oxides and halides with a U in our tests, it missed measured formation enthalpies by 0.03 eV per atom and volumes by 1% on average. Its competing phases and elements may have used any of our builds. Put on one zero, their energies agreed within 0.13 meV per atom in nine of ten, but about one magnetic run in fifty ended in another state."}, "notes": ["A learned potential took the relaxation's first steps, and DFT finished it. No distortion of lower symmetry was looked for, except any that an order of spins or orbitals brings, so the crystal may be unstable against one.", "The values with spin–orbit coupling rest on a further run, with no atom moved and the spins started along c. All the others leave it out.", "The hull is built from a list of measured and predicted phases of these elements, in the same method. Most of those were relaxed by a learned potential and then loosely by DFT, which in a few left the potential's cell as it was.", "The energies of the metals with a U, and of O₂, F₂ and Cl₂, each have a shift that is fitted to measured formation enthalpies.", "The states at the Fermi level are averaged over about 0.1 eV.", "A label such as Nb1 counts that element's sites, in the structure's order.", "The formation energy is relative to bcc Nb, W's fitted energy and O₂'s fitted energy.", "The formation energy isn't corrected for spin–orbit coupling.", "r²SCAN+U can choose the wrong magnetic order, or give one to a crystal that really has none."], "caution": "Some of these results are doubtful; see the notes after them.", "structure": {"origin_choice": 2, "cell": {"a": 15.907, "c": 3.821}, "sites": [["Nb", "2c", 0.25, 0.25, 0.2733], ["Nb", "8g", 0.029, 0.1532, 0.2458], ["Nb", "8g", 0.0667, 0.6257, 0.7427], ["W", "2a", 0.25, 0.75, 0], ["O", "2c", 0.25, 0.25, 0.7526], ["O", "8g", 0.0022, 0.8611, 0.2528], ["O", "8g", 0.0286, 0.7343, 0.7488], ["O", "8g", 0.037, 0.4269, 0.2508], ["O", "8g", 0.091, 0.6014, 0.2464], ["O", "8g", 0.1327, 0.2002, 0.2475], ["O", "8g", 0.1759, 0.8073, 0.2532]], "relaxed_in": "r²SCAN+U (U = 3 eV on W)", "before_relaxation": {"source": "a guess, made by putting other elements into another crystal's structure, and relaxing or resizing it with learned potentials", "space_group": "P4/n", "origin_choice": 2, "cell": {"a": 15.838, "c": 3.835}, "sites": [["Nb", "2c", 0.25, 0.25, 0.286], ["Nb", "8g", 0.0293, 0.1516, 0.2428], ["Nb", "8g", 0.0682, 0.6263, 0.739], ["W", "2a", 0.25, 0.75, 0], ["O", "2c", 0.25, 0.25, 0.7553], ["O", "8g", 0.0013, 0.861, 0.2533], ["O", "8g", 0.0296, 0.7348, 0.7468], ["O", "8g", 0.0358, 0.4284, 0.2518], ["O", "8g", 0.0917, 0.601, 0.245], ["O", "8g", 0.1336, 0.2, 0.2446], ["O", "8g", 0.1745, 0.8056, 0.253]]}}, "values": {"formation_energy_eV_per_atom": -2.908, "energy_above_hull_meV_per_atom": 0, "band_gap_eV": 0.0, "states_at_fermi_level_per_eV_per_atom": 0.14, "unenhanced_sommerfeld_coefficient_mJ_per_K2_per_mol_of_atoms": 0.34, "density_g_per_cm3": 4.88, "volume_Å3_per_atom": 13.81, "magnetic_order": "ferromagnetic", "kind_of_order_is_decided_in_this_method": false, "net_moment_μB_per_formula_unit": 0.94, "band_gap_with_spin_orbit_eV": 0.0, "states_at_fermi_level_with_spin_orbit_per_eV_per_atom": 0.14, "dimensions_of_bonding": 3, "is_polar": false, "nearest_neighbours_Å": {"W–O": 1.78, "Nb–O": 1.81}, "neighbours": {"Nb1": "6 O (1 at 1.83, 1 at 1.99 and 4 at 2.03 Å) [NbO₆ octahedron, uneven bonds]", "Nb2": "6 O (5 at 1.81 to 2.01 and 1 at 2.30 Å) [NbO₆ octahedron, uneven bonds, angles 74 to 106°]", "Nb3": "6 O at 1.83 to 2.28 Å [NbO₆ octahedron, uneven bonds, angles 74 to 105°]", "W": "4 O at 1.78 Å [WO₄ tetrahedron, angles 107 to 114°]", "O1, O3 and O4": "2 Nb at 1.83 to 2.01 Å (172 to 180° apart)", "O2 and O5": "3 Nb (2 at 1.97 to 2.00 and 1 at 2.28 to 2.30 Å, the nearest two 148° apart)", "O6": "2 Nb at 1.81 and 2.03 Å (177° apart)", "O7": "1 W at 1.78 Å and 1 Nb at 2.16 Å (W–O–Nb 137°)"}, "shortest_distances_of_other_pairs_Å": {"Nb–Nb": 3.4, "Nb–W": 3.66, "W–W": 3.82}, "lowest_mixture_of_other_formulas": [{"formula": "Nb12WO33", "space_group": "C2", "share_of_atoms": 0.986, "formation_energy_eV_per_atom": -2.929, "structure_is_from": "the Materials Project"}, {"formula": "WO2", "space_group": "P4_2/mnm", "share_of_atoms": 0.011, "formation_energy_eV_per_atom": -1.988, "structure_is_from": "the Materials Project"}, {"formula": "W", "share_of_atoms": 0.004}], "energy_above_that_mixture_meV_per_atom": 0}, "notes_on_the_results": {"notes": ["Through its 6 O, Nb1 shares corners with 6 Nb (Nb–O–Nb 177 to 180°). Through its 6 O, Nb2 shares edges with 2 Nb, and corners with 5 Nb (Nb–O–Nb 148 to 177°). Through its 6 O, Nb3 shares edges with 2 Nb, and corners with 4 Nb (Nb–O–Nb 148 to 174°) and 1 W. Through its 4 O, W shares corners with 4 Nb.", "Another structure of this formula, one built by analogy with a form of Nb₉VO₂₅, in space group C2, is level with the crystal, and has nearly the same volume.", "The relaxed crystal is itself among the listed phases, one built by analogy with a form of Nb₉AsO₂₅.", "The lowest calculated mixture of competing phases rests on the fitted energy of W, with which that metal's compounds are usually off by 0.1 eV for each of its atoms, and seldom by over 0.3. Alloys and other metal-rich compounds of W are left out in r²SCAN+U, and one of them might lower the mixture.", "The magnetic order is undecided, since a rougher run with opposed spins, which are slight within the atomic spheres, ended near or below parallel spins and wasn't followed up.", "Occupations of the d shells' natural orbitals, out of 1 for each spin, with U = 3 eV on W: W, 0.38, 0.36 × 4 in both spins.", "Its Fermi level lies about 0.2 eV above a gap of about 2.7 eV, with 2 electrons between them for every 70 atoms. A functional without exact exchange, or a high symmetry, can spread out a carrier that the real crystal traps.", "The crystal comes out as a metal with its U, which suits insulators: a U favours moments, and an order of charges or orbitals that would open a gap can be missed."]}, "run_times": {"relaxation_and_ground_state": ["The learned potential PET-MAD, first guess at the structure, which DFT may not use (70 atoms): 18 s on 4 vCPUs (AMD EPYC).", "r²SCAN+U single point, 16 runs: from 21 s (70 atoms, 20 k-points, spin-polarised, light settings) to 2.2 min (70 atoms, 32 k-points, spin-polarised, light settings) on 16 vCPUs (Intel Xeon), summing to 16 min.", "r²SCAN+U relaxation, 2 runs (70 atoms, 40 k-points): 53 s (6 steps) and 2.9 min (spin-polarised, 7 steps) on 16 vCPUs (Intel Xeon).", "r²SCAN+U single point with band energies, 2 runs (70 atoms, 112 k-points, spin-polarised): 2.0 min (bands at 16 k-points) and 2.6 min (bands at 59 k-points) on 16 vCPUs (Intel Xeon).", "r²SCAN+U single point with density of states (70 atoms, 20 k-points, 160-point k-mesh for the density of states, spin-polarised): 97 s on 16 vCPUs (Intel Xeon).", "r²SCAN+U+SOC single point with density of states (70 atoms, 20 k-points, 160-point k-mesh for the density of states): 20 min on 32 vCPUs (AMD EPYC).", "Together these used 17 vCPU-hours."]}}